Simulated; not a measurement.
{"what": "The passage of one In atom through monolayer 1H-MoSe₂ with two neighbouring empty Se columns.", "series": ["Metals through monolayer 1H-MoSe₂ with two neighbouring empty Se columns (the metal changes)", "In through openings in monolayer 1H-MoSe₂ (the opening changes)"], "method": "Plane-wave PAW DFT in our DFT code, with a smooth cutoff about 450 eV, Gaussian smearing of 0.01 eV, a dipole correction and a search for lower electronic states at each minimum and top. Structures, and every value that names no other method, are from r²SCAN+rVV10 on Γ alone, at its own lattice constant. The values of HSE06+rVV10, rev-vdW-DF2, RPBE are single points at those structures, and not their own minima or saddles. HSE06's rVV10 has our DFT code's own fitted damping. RPBE has no dispersion. Each value under energies includes the change that r²SCAN+rVV10 gave on a Γ-centred 3×3 k-mesh. The periodic cell is neutral, with one guest, and the sheet free-standing, with no substrate, metal film or field. Energies are static, with no zero-point or thermal terms, and with collinear spin and no spin–orbit coupling.", "search": "The learned potential PET-MAD-S 1.6 proposed the structures: it dropped the atom on up to ten spots of each face (or of one, where they're alike) and put it at 16 random places in the sheet, all within 3.1 Å of the defect's middle, and relaxed 11 ways through, of which 1 had its minima relaxed in DFT. The minima and tops given here were then relaxed in r²SCAN+rVV10, with every atom free and the cell fixed, the tops by a climbing elastic band. The atom was also dropped into the widest channel, and straight over the potential's best landing, in r²SCAN+rVV10 itself. The path is the lowest over all those hops, which may be joined through copies by symmetry. Hops that looked far lower than the highest weren't climbed. No path was tried on which the atom stays behind in place of one of the sheet's, so a lower route may exist. The landings and the path were chosen on the coarser k-mesh. In choosing the deepest minimum, one more within 0.15 eV of the lowest was also compared on the finer one.", "lab_check": "The barriers are unchecked, as we found no measured one for a metal's passage through a known opening. Against related measurements, mostly on supported sheets or bulk crystals, r²SCAN+rVV10 missed two of our marks. Taking a top under the free atom's energy plus 0.3 eV as passable, it gave 4 of 5 reported outcomes (3 of them inferred with DFT's help), but not the only one that was blocked, Au at bilayer silica. For K on graphene it gave a binding 46% (0.46 eV) stronger, and a height just over 7% lower, than those on graphite, against marks of 25% and 7%. It met our marks on 6 bond lengths in graphene's holes (1.2% off on average; 4 are EXAFS fits of N-doped carbon powders) and on adatoms' sites and magnetism (5 of 6 right, but not Co's site).", "known_errors": "The search can miss a lower path or minimum. A second one, with other random starts and twice the effort, moved 5 of 58 random cases' barriers by over 0.1 eV: one down by 0.4 eV (53%), and four up by 8 to 14%. Another learned potential led DFT to a barrier over 0.1 eV lower in 2 of 27 (by 4 to 5%), and to such a deeper minimum in 1 of 28 (by 7% of its binding). Cells about twice as large moved 10 barriers by 0.05 eV on average (1.5% of their mean, but 45% of the smallest), and their binding energies by up to 7%, though the cases that depend most on the k-mesh weren't among them. In 4 cases VASP, on the same structures, differed by up to 0.02 eV in the barrier (at most 8%) and up to 0.13 eV in the binding energy (29% of that one).", "definitions": "A minimum counts if the guest has pulled none of the sheet's atoms from its place and lies within 3.9 Å of the defect's axis, or else only where no other was found. A landing is the lowest such one that an atom dropped from that side relaxed into, which can lie within the sheet, or at which the proposed paths stopped at over 2.2 Å from the middle on that side, if the way from there has the same top. A barrier is the path's top over that landing, so it leaves out the energy to get away again afterwards. The binding energy is the free atom's and the empty sheet's, less that of the deepest minimum that counts, which needn't lie on the path. A height is over the sheet's middle plane, as that lies about the atom. The solid metal is tetragonal In.", "empty_sheet": {"cell": "Mo27Se50", "unstrained_lattice_constant_A": 3.304, "faces_are_alike": true, "widest_straight_channel_radius_to_the_nuclei_A": 2.0, "cell_moment_muB": {"r²SCAN+rVV10": 0.0, "HSE06+rVV10": 0.0, "rev-vdW-DF2": 0.0, "RPBE": 0.0}, "highest_filled_and_lowest_empty_level_from_the_upper_vacuum_eV": {"r²SCAN+rVV10": [-5.41, -4.77], "HSE06+rVV10": [-5.7, -4.52]}, "about": "This is the lowest form that was found from starts near the plain cut. One whose atoms have hopped to other sites could be lower.", "largest_move_as_the_opening_relaxed_A": 1.86}, "free_atom_moment_muB": {"r²SCAN+rVV10": 1.0, "HSE06+rVV10": 1.0, "rev-vdW-DF2": 1.0, "RPBE": 1.0}, "outcome": "In r²SCAN+rVV10 the opening holds the atom 1.5 eV more tightly than the perfect sheet does, so getting away costs more than passing.", "energies": {"barrier_from_above_eV": {"r²SCAN+rVV10": 0.62, "HSE06+rVV10": 0.36, "rev-vdW-DF2": 0.69, "RPBE": 1.08}, "binding_energy_eV": {"r²SCAN+rVV10": 2.74, "HSE06+rVV10": 3.01, "rev-vdW-DF2": 2.47, "RPBE": 1.88}, "top_over_the_free_atom_eV": {"r²SCAN+rVV10": -2.13, "HSE06+rVV10": -2.65, "rev-vdW-DF2": -1.78, "RPBE": -0.79}, "deepest_minimum_over_the_solid_metal_eV": {"r²SCAN+rVV10": -0.1}, "top_over_the_solid_metal_eV": {"r²SCAN+rVV10": 0.52}, "deepest_minimum_over_an_adatom_on_the_perfect_sheet_eV": {"r²SCAN+rVV10": -1.53, "HSE06+rVV10": -1.69, "rev-vdW-DF2": -1.41, "RPBE": -1.4}, "top_over_an_adatom_on_the_perfect_sheet_eV": {"r²SCAN+rVV10": -0.92, "HSE06+rVV10": -1.33, "rev-vdW-DF2": -0.71, "RPBE": -0.31}}, "agreement": {"barrier_from_above": "The 4 functionals span 0.72 eV (116% of r²SCAN+rVV10's value), and agree on the sign.", "binding_energy": "The 4 functionals span 1.13 eV (41% of r²SCAN+rVV10's value), and agree on the sign.", "top_over_the_free_atom": "The 4 functionals span 1.86 eV (87% of r²SCAN+rVV10's value), and agree on the sign."}, "rates": {"about": "log₁₀ of the passages a second of an atom at the upper landing, by Arrhenius's law with an assumed, and not calculated, attempt frequency of 10¹³ per second. It leaves out getting away on the far side, and the atom's leaving by easier ways.", "at_100_C": {"r²SCAN+rVV10": 4.6, "HSE06+rVV10": 8.1, "rev-vdW-DF2": 3.7, "RPBE": -1.6, "spread_in_decades": 9.7}, "at_400_C": {"r²SCAN+rVV10": 8.4, "HSE06+rVV10": 10.3, "rev-vdW-DF2": 7.8, "RPBE": 4.9, "spread_in_decades": 5.4}}, "landing_from_above": {"height_A": 3.15, "nearest_neighbours_A": {"Se": [2.97, 3.09, 3.11], "Mo": [3.33, 3.45]}, "guest_hirshfeld_moment_muB": 0.0, "guest_bader_charge_e": 0.59, "largest_move_of_a_sheet_atom_A": 0.19, "cell_moment_muB": {"r²SCAN+rVV10": 1.0, "HSE06+rVV10": 1.0, "rev-vdW-DF2": 1.0, "RPBE": 1.0}, "highest_filled_and_lowest_empty_level_from_the_upper_vacuum_eV": {"r²SCAN+rVV10": [-5.02, -4.57], "HSE06+rVV10": [-5.25, -4.43]}}, "top_of_the_path": {"height_A": -0.0, "nearest_neighbours_A": {"Mo": [2.5, 2.67, 2.81]}, "guest_hirshfeld_moment_muB": 0.06, "guest_bader_charge_e": 0.49, "largest_move_of_a_sheet_atom_A": 0.67, "cell_moment_muB": {"r²SCAN+rVV10": 1.0, "HSE06+rVV10": 1.0, "rev-vdW-DF2": 1.0, "RPBE": 1.0}, "highest_filled_and_lowest_empty_level_from_the_upper_vacuum_eV": {"r²SCAN+rVV10": [-5.24, -4.81], "HSE06+rVV10": [-5.54, -4.68]}, "energy_of_bending_the_sheet_alone_eV": 1.03}, "path": {"about": "From above to below, in r²SCAN+rVV10, without the finer mesh. Energies count from the landing from above, and the images' include the smearing's entropy.", "steps": [{"minimum_eV": 0.0, "height_A": 3.15, "nearest_neighbours_A": {"Se": [2.97, 3.09, 3.11], "Mo": [3.33, 3.45]}}, {"hop": "climbed", "top_eV": 0.6, "images_height_A": [3.15, 3.46, 3.76, 3.87, 3.65, 3.26, 2.79, 2.01, 1.3], "images_eV": [0.0, 0.18, 0.46, 0.6, 0.49, 0.25, 0.09, 0.26, 0.23], "images_cell_moment_muB": [1.0, 1.0, 1.0, 1.0, 1.0, 1.0, 1.0, 1.0, 1.0], "its_dips_relaxed": [{"minimum_eV": 0.09, "height_A": 2.8, "nearest_neighbours_A": {"Se": [2.93, 3.04, 3.07], "Mo": [3.17]}}]}, {"minimum_eV": 0.23, "height_A": 1.3, "nearest_neighbours_A": {"Mo": [2.57, 2.9, 2.98], "Se": [2.62]}}, {"hop": "climbed", "top_eV": 0.63, "images_height_A": [1.3, 0.76, -0.0, -0.74, -1.3], "images_eV": [0.23, 0.39, 0.63, 0.4, 0.23], "images_cell_moment_muB": [1.0, 1.0, 1.0, 1.0, 1.0]}, {"minimum_eV": 0.23, "height_A": -1.3, "nearest_neighbours_A": {"Mo": [2.57, 2.9, 2.98], "Se": [2.62]}}, {"hop": "a copy of another by symmetry", "top_eV": 0.6, "images_height_A": [-1.3, -2.01, -2.79, -3.26, -3.65, -3.87, -3.76, -3.46, -3.15], "images_eV": [0.23, 0.26, 0.09, 0.25, 0.49, 0.6, 0.46, 0.18, 0.0], "images_cell_moment_muB": [1.0, 1.0, 1.0, 1.0, 1.0, 1.0, 1.0, 1.0, 1.0], "its_dips_relaxed": [{"minimum_eV": 0.09, "height_A": -2.8, "nearest_neighbours_A": {"Se": [2.93, 3.04, 3.07], "Mo": [3.17]}}]}, {"minimum_eV": 0.0, "height_A": -3.15, "nearest_neighbours_A": {"Se": [2.97, 3.09, 3.11], "Mo": [3.33, 3.45]}}], "crosses_this_far_from_the_axis_A": 3.0}, "structures": {"about": "Cartesian positions in Å, from r²SCAN+rVV10, of the guest and of 24 of the sheet's atoms about its way.", "cell": [[14.866, 8.583, 0.0], [-14.866, 8.583, 0.0], [0.0, 0.0, 17.0]], "empty": ["Mo 4.09 -3.28 0.00", "Mo 2.14 -0.85 0.00", "Se 3.93 -1.35 1.68", "Se 3.93 -1.35 -1.68", "Mo 5.65 -0.39 0.00", "Mo -0.38 -0.86 0.00", "Mo -2.23 2.57 0.00", "Se -2.41 4.35 1.70", "Se -2.41 4.35 -1.70", "Mo 0.11 2.32 0.00", "Se 0.83 0.56 1.72", "Se 0.83 0.56 -1.72", "Mo -0.78 5.26 0.00", "Se 0.81 4.11 1.64", "Se 0.81 4.11 -1.64", "Mo 4.16 2.47 0.00", "Se 5.73 1.48 1.66", "Se 5.73 1.48 -1.66", "Mo 2.55 5.16 0.00", "Se 4.18 4.30 1.67", "Se 4.18 4.30 -1.67", "Mo 0.88 -3.24 0.00", "Se -2.21 -1.35 1.67", "Se -2.21 -1.35 -1.67"], "landing_from_above": ["In -1.28 1.95 3.17", "Mo 4.09 -3.28 -0.02", "Mo 2.14 -0.88 -0.03", "Se 3.94 -1.34 1.65", "Se 3.93 -1.34 -1.70", "Mo 5.66 -0.38 -0.02", "Mo -0.39 -0.87 0.02", "Mo -2.26 2.58 0.05", "Se -2.45 4.41 1.72", "Se -2.41 4.35 -1.67", "Mo 0.10 2.31 0.03", "Se 0.89 0.52 1.72", "Se 0.81 0.56 -1.70", "Mo -0.79 5.26 0.04", "Se 0.82 4.11 1.67", "Se 0.81 4.09 -1.60", "Mo 4.33 2.53 -0.02", "Se 5.79 1.45 1.69", "Se 5.79 1.46 -1.73", "Mo 2.54 5.16 0.01", "Se 4.18 4.33 1.71", "Se 4.16 4.35 -1.72", "Mo 0.87 -3.25 -0.01", "Se -2.22 -1.37 1.70", "Se -2.21 -1.36 -1.66"], "top_of_the_path": ["In 2.45 1.81 0.00", "Mo 4.06 -3.26 0.00", "Mo 2.01 -0.96 0.00", "Se 3.89 -1.30 1.65", "Se 3.89 -1.30 -1.65", "Mo 5.70 -0.36 0.00", "Mo -0.53 -0.96 0.00", "Mo -2.42 2.60 0.00", "Se -2.47 4.39 1.72", "Se -2.47 4.39 -1.72", "Mo -0.17 2.27 0.00", "Se 0.59 0.46 1.74", "Se 0.59 0.46 -1.74", "Mo -0.82 5.24 0.00", "Se 0.76 4.04 1.62", "Se 0.76 4.04 -1.62", "Mo 4.77 2.75 0.00", "Se 5.96 1.45 1.74", "Se 5.96 1.45 -1.74", "Mo 2.58 5.12 0.00", "Se 4.26 4.45 1.75", "Se 4.26 4.45 -1.75", "Mo 0.84 -3.30 0.00", "Se -2.31 -1.42 1.69", "Se -2.31 -1.42 -1.69"]}, "run_times": ["relaxation with r²SCAN+rVV10 in our DFT code (3 atoms): 7 s on 8 vCPUs (AMD EPYC).", "starting structures, relaxed by the learned potential PET-MAD-S 1.6 (77 atoms): 75 s on 4 vCPUs (AMD EPYC).", "r²SCAN+rVV10 relaxations in our DFT code, with searches for lower electronic states, 26 runs (77 to 78 atoms): 185 to 1,369 s each on 16 vCPUs (AMD EPYC, AMD EPYC 9755, Intel Xeon).", "a search for resting places and paths, by the learned potential PET-MAD-S 1.6 (78 atoms): 1,107 s on 8 vCPUs (AMD EPYC).", "r²SCAN+rVV10 climbing elastic band in our DFT code, with a search for lower electronic states at its top, 2 runs (78 atoms): 574 to 2,501 s each on 16 vCPUs (AMD EPYC, Intel Xeon).", "single points in our DFT code, with searches for lower electronic states, by r²SCAN+rVV10, rev-vdW-DF2, RPBE, 5 runs (1 to 78 atoms): 237 to 1,760 s each on 16 vCPUs (AMD EPYC, Intel Xeon, Intel Xeon 6975P-C).", "HSE06+rVV10 single point in our DFT code, started from r²SCAN+rVV10's, with searches for lower electronic states, 3 runs (1 to 78 atoms): 30 to 47 s each on one H100.", "single points in our DFT code, with searches for lower electronic states, by r²SCAN+rVV10 (77 atoms): 500 s on 16 vCPUs (AMD EPYC).", "HSE06+rVV10 single point in our DFT code, started from r²SCAN+rVV10's, with searches for lower electronic states (77 atoms): 102 s on one H200.", "r²SCAN+rVV10 relaxation of the solid metal in our DFT code (1 atoms): 17 s on 8 vCPUs (AMD EPYC)."]}